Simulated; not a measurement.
{"formula": "K3FeIn2O6", "space_group": "C2/m", "property": "effective masses", "method": {"name": "r²SCAN+U without spin–orbit coupling or phonons, as the bare bands' conductivity masses, averaged over each edge's carriers at 300 K", "program": "The DFT code and BoltzTraP2 26.3.1"}, "notes": ["A carrier's mass is the harmonic mean over directions.", "The distance to the next band is the least at one k-point, among the states within 0.1 eV of the edge.", "The masses are averaged over magnetic domains.", "Spin–orbit coupling on its heavy atoms can change the masses markedly.", "The moments are held in their order, which a real crystal may have lost at 300 K. Another order, even of nearly the same energy, can halve or double a heavy mass.", "These masses can depend strongly on the U, and with the same U two codes differed by a quarter in one of our tests. Real carriers in such a crystal may hop as small polarons, which are left out.", "The remaining notes are on the crystal's structure and ground state.", "In our tests on oxides, the gap in r²SCAN with a U missed measured ones by 0.5 eV on average, and was about as often too wide as too narrow.", "r²SCAN+U can choose the wrong magnetic order, or give one to a crystal that really has none."], "caution": "Some of these results are doubtful; see the notes after them.", "structure": {"cell": {"a": 5.617, "b": 9.728, "c": 6.361, "beta": 107.12}, "sites": [["K", "2a", 0, 0, 0], ["K", "4g", 0, 0.3332, 0], ["Fe", "2d", 0, 0.5, 0.5], ["In", "4h", 0, 0.1667, 0.5], ["O", "4i", 0.2423, 0, 0.6821], ["O", "8j", 0.2199, 0.3408, 0.6819]], "relaxed_in": "r²SCAN+U (U = 2.5 eV on Fe)", "starting_structure": "a calculated one from the Alexandria database"}, "values": {"electron_mass_mₑ": 1.8, "electron_masses_by_direction_mₑ": {"along b": 1.2, "along a": 1.5, "normal to the ab plane": 6.4}, "electron_density_of_states_mass_mₑ": 1.5, "effective_density_of_conduction_states_at_300_K_per_cm3": 4.7e+19, "distance_to_the_next_conduction_band_of_its_spin_eV": 0.18, "hole_mass_mₑ": 5.7, "hole_masses_by_direction_mₑ": {"along a": 3.2, "along b": 5.7, "normal to the ab plane": 31}, "hole_density_of_states_mass_mₑ": 7.0, "effective_density_of_valence_states_at_300_K_per_cm3": 4.6e+20, "distance_to_the_next_valence_band_of_its_spin_eV": 0.0}, "ground_state": {"method": "r²SCAN+U", "program": "dft", "energy_above_hull_meV_per_atom": 59, "magnetic_order": "antiferromagnetic"}, "notes_on_the_results": {"notes": ["The magnetic cell is twice as large as the crystal's primitive cell. That folds the bands, so the next band can be the same one, brought from another wavevector."], "on_the_method": {"known_error": "We have no test on magnets or on bands as narrow as its holes', whose masses depend strongly on the functional and the U, and whose real carriers often hop as small polarons."}}, "run_times": {"this_property": ["r²SCAN+U single point with band energies, 5 runs (24 atoms, 120 k-points, spin-polarised): from 61 s (bands at 91 k-points) to 3.3 min (bands at 320 k-points) on 16 vCPUs (Intel Xeon), summing to 11 min.", "BoltzTraP2, band interpolation and Boltzmann transport (24 atoms, 14 bands, 619 irreducible k-points): 16 s on 4 vCPUs (AMD EPYC).", "Together these used 2.9 vCPU-hours."]}}